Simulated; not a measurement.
{"formula": "Fe6Ge2C", "space_group": "P4/mmm", "property": "magnetic moments under pressure", "method": {"name": "r²SCAN, from cells of slightly less and more volume with the shape and atoms relaxed, at 0 K", "program": "dft", "known_error": "In our tests of r²SCAN on three strongly magnetic metals, the net moment's fall with pressure was within 12% of the measured one in two of them, but three times too small in YFe₂, and in 29 crystals whose d ln m/d ln V was 1 or more, another meta-GGA found no magnetic order in half, and typically differed by a factor of two in the rest."}, "notes": ["The remaining notes are on the crystal's structure and ground state.", "r²SCAN puts the magnetic metals Cr, Fe and Co too low in energy beside many of their compounds, so one that has been made can seem unstable, most of all where that element is among its competing phases.", "r²SCAN can give a metal moments that are too large, or that the real one lacks, and can choose the wrong order."], "caution": "Some of these results are doubtful; see the notes after them.", "values": {"log_moment_slope_with_log_volume": 1.01, "hydrostatic_bulk_modulus_GPa": 149}, "structure": {"cell": {"a": 3.856, "c": 7.067}, "sites": [["Fe", "2e", 0, 0.5, 0.5], ["Fe", "2f", 0, 0.5, 0], ["Fe", "2g", 0, 0, 0.275], ["Ge", "2h", 0.5, 0.5, 0.259], ["C", "1a", 0, 0, 0]], "relaxed_in": "r²SCAN", "starting_structure": "a calculated one from the Alexandria database"}, "ground_state": {"method": "r²SCAN", "program": "dft", "energy_above_hull_meV_per_atom": 155, "magnetic_order": "ferrimagnetic", "kind_of_order_is_decided_in_this_method": false}, "notes_on_the_results": {"notes": ["With 2% less and more volume (steps of 0.02 in ln V), and the shape and atoms relaxed, in the same magnetic order, the pressure changes by +3.14 and −2.81 GPa, which is a bulk modulus of 149 GPa. Each 1% of volume changes a by 0.25% and c by 0.51%.", "The integral of the spin density's size, which is 1.83 μB per atom, changes by −2.04% when squeezed and by +2.00% when stretched, so d ln m/d ln V is 1.01. The net moment changes by +0.018 and −0.052 μB per formula unit.", "Its elastic constants didn't settle whether the structure is mechanically stable, and these results are for it with its symmetry kept.", "The remaining notes are on the crystal's structure and ground state.", "The magnetic order is undecided, since the lowest states are too close to rank with confidence."]}, "run_times": {"this_property": ["r²SCAN relaxation in a fixed cell, 7 runs (9 atoms, 810 k-points, spin-polarised): from 19 s (2 steps) to 43 s (4 steps) on 16 vCPUs (Intel Xeon), summing to 3.1 min."]}}